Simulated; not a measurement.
{"formula": "C2H14B2N2", "space_group": "P2_1/c", "property": "refractive index and optical absorption", "method": {"name": "r²SCAN+rVV10 by independent particles, moved to HSE06's gap, without excitons, local fields, phonons or spin–orbit coupling", "program": "dft", "known_error": "In our tests on three crystals of molecules or rare-gas atoms the refractive index was 6 to 9% too high, partly because their relaxed cells are denser than the measured ones."}, "notes": ["The onsets rest on HSE06's gap, which is too narrow in such crystals, and leave out excitons, which lower a real edge and so take back much of that error, or reverse it. In our two tests, that gap lay 0.3 and 0.4 eV above the measured edge of absorption.", "The remaining notes are on the crystal's structure and ground state.", "In a crystal of molecules, the gap in r²SCAN+rVV10 was typically 35 to 45% narrower than by G₀W₀ in our tests."], "structure": {"cell": {"a": 8.562, "b": 8.43, "c": 8.78, "beta": 96.07}, "sites": [["C", "4e", 0.1447, 0.1943, 0.3077], ["C", "4e", 0.2778, 0.6171, 0.3859], ["H", "4e", 0.0555, 0.1878, 0.3869], ["H", "4e", 0.0907, 0.1681, 0.1927], ["H", "4e", 0.0938, 0.6073, 0.923], ["H", "4e", 0.1614, 0.6317, 0.7105], ["H", "4e", 0.1704, 0.6015, 0.4411], ["H", "4e", 0.1964, 0.1877, 0.8095], ["H", "4e", 0.2531, 0.594, 0.2635], ["H", "4e", 0.3206, 0.1012, 0.4588], ["H", "4e", 0.3543, 0.0884, 0.281], ["H", "4e", 0.358, 0.7031, 0.0226], ["H", "4e", 0.3669, 0.5339, 0.4345], ["H", "4e", 0.4085, 0.2066, 0.1023], ["H", "4e", 0.453, 0.0618, 0.6362], ["H", "4e", 0.4769, 0.7156, 0.6994], ["B", "4e", 0.2016, 0.6009, 0.8438], ["B", "4e", 0.4978, 0.6961, 0.8377], ["N", "4e", 0.2674, 0.0746, 0.3515], ["N", "4e", 0.3358, 0.7182, 0.9067]], "relaxed_in": "r²SCAN+rVV10", "starting_structure": "a measured one from the Crystallography Open Database"}, "values": {"refractive_index_at_long_wavelengths": 1.54, "electronic_permittivity": 2.37, "refractive_index_at_589_nm": 1.55, "refractive_index_at_589_nm_by_polarisation": {"at 23° from a": 1.54, "along b": 1.55, "at 29° from c": 1.56}, "birefringence_at_long_wavelengths": 0.021, "birefringence_at_589_nm": 0.022, "abbe_number": 62, "onset_of_direct_absorption_at_1_per_μm_eV": 7.41, "onset_above_band_gap_eV": 0.03, "onset_of_direct_absorption_at_10_per_μm_eV": 8.09, "direct_absorption_at_589_nm_per_μm": 0, "efficiency_of_an_ideal_solar_cell_0.5_μm_thick_by_direct_absorption_percent": 0.0}, "ground_state": {"method": "r²SCAN+rVV10", "program": "dft", "energy_above_hull_meV_per_atom": 149, "magnetic_order": "none"}, "notes_on_the_results": {"notes": ["Every transition is moved up by 0.98 eV, which makes the least direct gap 7.40 eV, as in HSE06. That is also its band gap, to within 0.02 eV.", "The transition across r²SCAN+rVV10's least direct gap, at Γ, is allowed: its Kane energy 2|p|²/m is 1.43 eV, as a mean over polarisations. That is summed over the 2 transitions within about 0.03 eV of the lowest.", "Some polarisation reaches 1 per μm at 7.40 eV, and at 7.66 eV all of them do, a spread of 0.26 eV. The first polarisation lies at 38° from a and the last at 44° from c, 90° apart.", "Up to 14 eV, the mean ε₂, smoothed by 0.1 eV, has a peak of 2.2 at 9.4 eV.", "The remaining notes are on the crystal's structure and ground state.", "Its volume ends 5% smaller than in the measured structure from which it began. The calculation leaves out thermal and zero-point expansion."]}, "run_times": {"this_property": ["HSE06 single point with band energies (80 atoms, 12 k-points, bands at 8 k-points): 41 s on 16 vCPUs (Intel Xeon).", "r²SCAN+rVV10 single point with independent-particle optics (80 atoms, 36 k-points, 18-point k-mesh for the optics, 255 bands, k·p interpolation between the k-points): 40 s on 16 vCPUs (AMD EPYC).", "r²SCAN+rVV10 single point with independent-particle optics (80 atoms, 36 k-points, 1 k-point for the optics, 127 empty bands): 26 s on 16 vCPUs (Intel Xeon).", "Together these used 29 vCPU-minutes."]}}